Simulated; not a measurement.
{"formula": "Cu3AsS4", "space_group": "Pmn2_1", "property": "surface energy and band edges", "of": {"face": "(0 1 0)", "termination": "Cu2S2, with CuAsS2 at 1.08 Å beneath it as cut"}, "method": {"name": "r²SCAN on a slab, with HSE06 for the band edges that are marked so", "program": "dft", "known_error": "In our tests on ten faces, ionisation energies were on average 0.4 eV off in HSE06 and 0.8 in r²SCAN, and up to 1.1 and 1.7 too low (MgO), and seven faces' affinities 0.3 and 0.4 eV off on average, and up to 0.9 and 1.2; the surface energy is untested."}, "notes": ["The cut breaks 8.9 Cu–S (2.28 Å) bonds per nm², for the two new faces together.", "The slab is bare and stoichiometric. A learned potential (PET-OMat) chose its cut and starting positions, from which r²SCAN relaxed it, with its middle held. A reconstruction may have been missed.", "The remaining notes are on the crystal's structure and ground state.", "r²SCAN puts Cu's and Ag's filled d levels too high, so such a compound's gap is typically 0.6 to 1.1 eV too narrow, and can close."], "structure": {"cell": {"a": 7.373, "b": 6.407, "c": 6.127}, "sites": [["Cu", "2a", 0, 0.1595, 0], ["Cu", "4b", 0.2494, 0.3285, 0.5047], ["As", "2a", 0, 0.83, 0.498], ["S", "2a", 0, 0.1575, 0.3719], ["S", "2a", 0, 0.8268, 0.8646], ["S", "4b", 0.2489, 0.6626, 0.3747]], "relaxed_in": "r²SCAN", "starting_structure": "a measured one from the Crystallography Open Database", "slab": {"atoms": 48, "thickness_A": 19.2, "surface_cell": {"a": 6.13, "b": 7.37, "gamma": 90.0}}}, "values": {"surface_energy_J_per_m2": 0.29, "ionisation_energy_eV": 5.01, "electron_affinity_eV": 4.85, "ionisation_energy_hse06_eV": 5.54, "electron_affinity_hse06_eV": 4.6, "gap_at_face_eV": 0.16, "tensile_surface_stress_averaged_over_directions_N_per_m": -0.2, "outer_atoms_move_out_from_slab_middle_A": {"Cu": -0.56, "S": 0.04}}, "ground_state": {"method": "r²SCAN", "program": "dft", "energy_above_hull_meV_per_atom": 24, "magnetic_order": "none"}, "notes_on_the_results": {"notes": ["Another cut of this face gives 0.34 J/m²."]}, "run_times": {"this_property": ["The learned potential PET-OMat, first guess at the structure, which DFT may not use (16 atoms): 8 s on 4 vCPUs (AMD EPYC).", "The learned potential PET-OMat, screening and relaxations of candidate slabs, 3 runs (at most 128 atoms): from 48 s (1 face) to 8.1 min (13 faces) on 16 vCPUs (AMD EPYC), summing to 9.9 min.", "r²SCAN relaxation in a fixed cell, 10 runs (cell with vacuum): from 25 s (32 atoms, 12 k-points, 4 steps) to 1.9 min (48 atoms, 36 k-points, 5 steps) on 16 vCPUs (AMD EPYC), summing to 10 min.", "r²SCAN single point, 13 runs: from 18 s (48 atoms, 6 k-points, cell with vacuum) to 4.3 min (48 atoms, 72 k-points, cell with vacuum) on 16 vCPUs, summing to 20 min.", "r²SCAN single point, 6 runs: from 26 s (16 atoms, 105 k-points) to 71 s (32 atoms, 20 k-points, cell with vacuum) on 4 vCPUs (AMD EPYC), summing to 4.2 min.", "r²SCAN single point with band energies, 2 runs (cell with vacuum): 71 s (48 atoms, 20 k-points, bands at 16 k-points) and 2.3 min (80 atoms, 15 k-points, bands at 14 k-points) on 16 vCPUs (AMD EPYC).", "r²SCAN single point with band energies, 2 runs (16 atoms, bands at 1 k-point): 18 s (64 k-points) and 27 s (54 k-points) on 4 vCPUs.", "HSE06 single point with band energies, 2 runs (16 atoms, 54 k-points): 46 s (bands at 2 k-points) and 66 s (bands at 4 k-points) on 16 vCPUs.", "HSE06 single point, 5 runs: from 1.9 min (16 atoms, 54 k-points) to 4.5 h (48 atoms, 6 k-points, cell with vacuum) on 16 vCPUs, summing to 5.4 h.", "Together these used 99 vCPU-hours.", "These runs were for 4 cuts of its faces together."]}}